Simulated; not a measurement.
{"formula": "Ba4Al3Si5", "space_group": "P-6m2", "property": "orbital make-up of the electronic states", "method": {"name": "r²SCAN, with Löwdin's projections of the states", "program": "our DFT code", "known_error": "In our tests on 61 crystals, our DFT code and VASP agreed within 0.05 eV on a centre and 1 point on a share nine times in ten, but another choice of orbitals often changes a share by 10 to 60% of itself, and typically moves a centre by 0.1 eV, or by 0.3 for an early metal's d and 0.7 for a metal's p."}, "notes": ["Our DFT code projects the states on free atoms' orbitals, made orthogonal by Löwdin's method, and our own script averages over energy, so counts and shares are approximate.", "A shell's centre is the mean energy of the middle 80% of its filled states, over all its element's atoms, and its marks are the means around their 10% and 90% points. Its count includes its share of the bonds, so a formally empty shell has one too.", "Energies are from the Fermi level, and states are counted down to −17 eV. A shell may have gaps between its marks, so its centre is a mean and needn't be a level. Weight in a distant band can pull a mark far out, and the centre too.", "Densities of states are of both spins, and are converged to about 5%, except beside narrow peaks and in dips. Those at the Fermi level are averaged over about 0.1 eV, so beside a steep edge they take in its tail.", "The rest of the states lies in shells that aren't named, such as most elements' outer s, or in no orbital, as between the atoms. Most metals' empty p shells aren't projected on, so their neighbours' counts and shares take in part of that weight.", "The empty d shell of Ba is projected on for the shares, and not for the counts.", "The d shell of Ba is wide enough to take in part of the neighbours' states, so its weight at the Fermi level can be too high.", "These states are calculated without spin–orbit coupling, which would split Ba 5p."], "structure": {"cell": {"a": 4.276, "c": 20.656}, "sites": [["Ba", "2g", 0, 0, 0.1264], ["Ba", "2g", 0, 0, 0.3815], ["Al", "1c", "1/3", "2/3", 0], ["Al", "2i", "2/3", "1/3", 0.2519], ["Si", "1d", "1/3", "2/3", 0.5], ["Si", "1e", "2/3", "1/3", 0], ["Si", "1f", "2/3", "1/3", 0.5], ["Si", "2h", "1/3", "2/3", 0.2525]], "relaxed_in": "r²SCAN", "starting_structure": "a calculated one, made by putting other elements into a structure from the Materials Project or the Crystallography Open Database and relaxing it with the learned potential PET-OMat"}, "values": {"filled_shells": {"Ba 5p": {"electrons_per_atom": 6.0, "centre_eV": -13.71, "lower_mark_eV": -14.0, "upper_mark_eV": -13.0}, "Al 3p": {"electrons_per_atom": 2.5, "centre_eV": -3.07, "lower_mark_eV": -9.1, "upper_mark_eV": -0.4}, "Si 3p": {"electrons_per_atom": 3.4, "centre_eV": -2.84, "lower_mark_eV": -6.6, "upper_mark_eV": -1.0}}, "states_at_the_fermi_level_per_eV_per_atom": 0.44, "mean_states_per_eV_per_atom_in_ranges_from_the_fermi_level": {"−1.5 to 0 eV": 0.37, "−0.3 to 0 eV": 0.5, "0 to 0.3 eV": 0.4, "0 to 1.5 eV": 0.45}, "shares_at_the_fermi_level_percent": {"Ba 5d": 50, "Si 3p": 20, "Al 3p": 18, "the rest": 12}, "states_at_the_fermi_level_per_eV_per_atom_of_its_element": {"Ba 5d": 0.66, "Al 3p": 0.31, "Si 3p": 0.22}}, "ground_state": {"method": "r²SCAN", "program": "our DFT code", "energy_above_hull_meV_per_atom": 11, "magnetic_order": "none"}, "notes_on_the_results": {"notes": ["Within 1.5 eV of the Fermi level the density of states, per eV and atom and averaged over about 0.1 eV, is highest (0.61) at +1.30 eV. Within 1.5 eV of the Fermi level it is lowest (0.19) at −0.90 eV."]}, "run_times": {"this_property": ["Our DFT code, r²SCAN single point with density of states, 2 runs (12 atoms, 300 k-points, 1,296-point k-mesh for the density of states): 29 to 41 s each on 16 vCPUs (AMD EPYC).", "Of these, the runs added for the analysis of the shells (methods run: r²SCAN) used 11 vCPU-minutes.", "Of these, the runs added for the analysis of the Fermi level (methods run: r²SCAN) used 7.7 vCPU-minutes.", "A calculation may also rest on runs that weren't added for it."]}}